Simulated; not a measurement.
{"formula": "Ni3RhIr2", "space_group": "Fddd", "property": "magnetic ground state among collinear orders", "method": {"name": "r²SCAN", "program": "dft", "known_error": "On metals of V to Ni other than oxides and halides in our tests, it told rightly whether a magnet has a net moment or is an antiferromagnet in 82 of 96, made strong magnets' net moments 14% too large on average, and gave moments to 13 of 22 that have no magnetic order. Its competing phases and elements may have used any of our builds. Put on one zero, their energies agreed within 0.13 meV per atom in nine of ten, but about one magnetic run in fifty ended in another state."}, "notes": ["The moments are spins alone, and a site's is that within a sphere whose radius is about 0.4 of its atom's shortest bond.", "A label such as Ni1 counts that element's sites, in the structure's order.", "The values with spin–orbit coupling rest on a further run, with no atom moved and the spins started along c. All the others leave it out.", "The polarisation is averaged over about 0.1 eV.", "Moments that are too large can reverse the polarisation's sign, as they do in iron.", "In our tests r²SCAN made most magnetic metals' net moments too large, a few by over half. A weak moment can be several times too large, and even a large one may not be real."], "caution": "Some of these results are doubtful; see the notes after them.", "structure": {"origin_choice": 2, "cell": {"a": 5.131, "b": 7.477, "c": 15.393}, "sites": [["Ni", "8a", 0.125, 0.125, 0.125], ["Ni", "16g", 0.125, 0.125, 0.4576], ["Rh", "8b", 0.125, 0.125, 0.625], ["Ir", "16g", 0.125, 0.125, 0.2902]], "relaxed_in": "r²SCAN", "starting_structure": "a calculated one from the Alexandria database"}, "values": {"magnetic_order": "ferromagnetic", "kind_of_order_is_decided_in_this_method": false, "net_moment_μB_per_formula_unit": 0.58, "magnetisation_T": 0.092, "site_moments_μB": {"Ni1": 0.05, "Ni2": 0.2, "Rh": 0.09, "Ir": 0.05}, "spin_polarisation_at_fermi_level_percent": 3, "with_spin_orbit": {"sizes_of_spin_moments_μB": {"Ni": {"from": 0.12, "to": 0.24}}, "net_spin_moment_μB_per_formula_unit": 0.79}, "without_it_on_the_same_k_points": {"sizes_of_spin_moments_μB": {"Ni": {"from": 0.11, "to": 0.26}}, "net_spin_moment_μB_per_formula_unit": 0.85}, "list_of_orders": [{"order": "parallel spins", "energy_meV_per_magnetic_atom": 0}, {"order": "no moments", "energy_meV_per_magnetic_atom": 1.2}]}, "ground_state": {"method": "r²SCAN", "program": "dft", "energy_above_hull_meV_per_atom": 11}, "notes_on_the_results": {"notes": ["By their coarse meshes of k-points, the list's energies can be several meV off.", "The magnetic order is undecided, since the lowest states are too close to rank with confidence. One of them has no moments, and the values are for another. DFT often gives a metal weak moments that the real one lacks, so this one's may not be real.", "This is the lowest state found from 11 collinear starts. The list's distances and energies, per magnetic atom, are from rougher runs with fewer k-points, on the structure relaxed from parallel spins. With the two compared states relaxed and with the full k-points, the best other state lies 0.5 meV per magnetic atom higher. The atoms that count as magnetic here are 2/3 of the Ni.", "Its states at the Fermi level have no value with spin–orbit coupling, since the ground state and the further runs with it and without it don't all have the same net moment, which may or may not be the coupling's doing."]}}